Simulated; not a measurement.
{"formula": "Sr3InO", "space_group": "C2/m", "property": "plasma frequency and Fermi velocity", "method": {"name": "r²SCAN+rVV10", "program": "The DFT code and BoltzTraP2 26.3.1", "known_error": "In our tests on 28 metals, its plasma frequencies missed the measured ones by 13% in the median and were mostly too high, most of all in the magnets Fe and FeSn, at 1.7 and 2.6 times the measured."}, "notes": ["BoltzTraP2 interpolated the bands from 1411 irreducible k-points. The sums over the Fermi surface are at 300 K, without spin–orbit coupling. The plasma frequency is Drude's, unscreened. All electrons are taken to have one mean free path λ, which isn't calculated. Correlations that make electrons heavier are left out.", "These are the figures of the magnetic order that is given, and can change much with that order."], "caution": "The crystal's structure or ground state is in some doubt; see the notes after the results.", "values": {"plasma_frequency_eV": 1.89, "rms_fermi_velocity_1e5_m_per_s": 3.87, "resistivity_times_mean_free_path_1e-16_ohm_m2": 60.6, "lowest_plasma_frequency_eV": 0.71, "highest_plasma_frequency_eV": 3.01, "resistivity_times_mean_free_path_along_best_axis_1e-16_ohm_m2": 26.5, "resistivity_times_mean_free_path_along_worst_axis_1e-16_ohm_m2": 257, "spin_polarisation_of_current_percent": -6}, "structure": {"cell": {"a": 12.211, "b": 4.944, "c": 11.149, "beta": 106.55}, "sites": [["Sr", "4i", 0.0609, 0, 0.1678], ["Sr", "4i", 0.1648, 0, 0.594], ["Sr", "4i", 0.3425, 0, 0.0643], ["In", "4i", 0.475, 0, 0.6281], ["O", "4i", 0.1361, 0, 0.984]], "relaxed_in": "r²SCAN+rVV10", "starting_structure": "a calculated one from the Alexandria database"}, "ground_state": {"method": "r²SCAN+rVV10", "program": "dft", "energy_above_hull_meV_per_atom": 127, "magnetic_order": "ferromagnetic", "kind_of_order_is_decided_in_this_method": false}, "notes_on_the_results": {"notes": ["The plasma frequency is 3.01 eV along b, 1.06 at 10° from c and 0.71 at 10° from the normal to the bc plane, with a root mean square of 1.89.", "The resistivity times λ is 26.5 × 10⁻¹⁶ Ω m² along b, 127 at 6° from c and 257 at 6° from the normal to the bc plane, with a harmonic mean of 60.6.", "The mean plasma frequency is 1.29 eV for the majority spin and 1.37 eV for the minority spin, which add in squares. In these sums the two spins have 0.15 and 0.14 states per eV and atom, with root-mean-square velocities of 3.65 and 4.10 × 10⁵ m/s. With one relaxation time, the current's spin polarisation is 6%, in favour of the minority spin.", "The remaining notes are on the crystal's structure and ground state.", "The crystal lies 127 meV per atom above another structure of this formula, one from OQMD in space group Pm-3m.", "The magnetic order is undecided, since a rougher run with opposed spins, which are slight within the atomic spheres, ended near or below parallel spins and wasn't followed up. DFT often gives a metal weak moments that the real one lacks, so this one's may not be real."]}, "run_times": {"this_property": ["r²SCAN+rVV10 single point with band energies, 8 runs (10 atoms, 288 k-points, spin-polarised): from 27 s (bands at 184 k-points) to 93 s (bands at 514 k-points) on 16 vCPUs, summing to 8.3 min.", "BoltzTraP2, band interpolation and Boltzmann transport, 4 runs (10 atoms): from 5 s (10 bands, 69 irreducible k-points) to 15 s (11 bands, 1,411 irreducible k-points) on 4 vCPUs (AMD EPYC), summing to 31 s.", "Together these used 2.3 vCPU-hours."]}}